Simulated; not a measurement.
{"formula": "Sb2AsSe", "space_group": "Cm", "property": "optical response and colour of a metal", "method": {"name": "r²SCAN+rVV10", "program": "dft", "known_error": "In our tests on 21 metals, its reflectance near 633 nm missed the measured one by 4 percentage points in the median, but by 19 to 28 in copper, TiN and AuAl₂, and in an earlier test by 38 in VN."}, "notes": ["The spectrum is that of independent particles, without local fields or spin–orbit coupling. The free electrons' damping isn't calculated, but taken as 0.1 eV. The transitions between bands are smeared by 0.1 eV, and their lifetimes, which would smooth peaks and dips, are left out.", "A reflectance is a flat surface's at normal incidence, and the colour is that of its mirror reflection in daylight. They and ε are means over polarisations. The film is free-standing and has that mean ε, and the sunlight is AM1.5G. The sphere is far smaller than the wavelength, and a value for a range is a mean over photon energy. The dip is the lowest clear local minimum from 390 to 750 nm, and its place is only rough.", "Local fields would change ε most for light polarised perpendicular to its layers.", "The lowest plasmon is taken as the first energy at which ε₁ rises through zero with an ε₂ under 2, or under 5 if that zero is sharp. The strongest peak of energy loss can lie far higher. Over 8 eV ε₁ often grazes zero, so the plasmon can be many eV wide, and another zero could have counted. Its energy hasn't been tested against measurement."], "structure": {"cell": {"a": 11.956, "b": 3.894, "c": 4.493, "beta": 94.84}, "sites": [["Sb", "2a", 0, 0, 0], ["Sb", "2a", 0.2555, 0, 0.3739], ["As", "2a", 0.4813, 0, 0.4033], ["Se", "2a", 0.7648, 0, 0.8702]], "relaxed_in": "r²SCAN+rVV10", "starting_structure": "a calculated one from the Alexandria database"}, "values": {"unscreened_plasma_energy_of_free_electrons_eV": 5.27, "least_unscreened_plasma_energy_over_polarisations_eV": 4.53, "polarisation_of_plasmon_and_onset": "in the direction in which the crystal conducts best", "lowest_plasmon_eV": 17.04, "interband_onset_eV": null, "reflectance_percent": {"450 nm": 61, "550 nm": 61, "633 nm": 59, "650 nm": 59}, "permittivity_at_633_nm": {"ε1": -6.7, "ε2": 30}, "dip_in_reflectance": {"wavelength_nm": 660, "reflectance_percent": 59}, "interband_ε2": {"0.5 eV": 43, "0.75 eV": 42, "1 eV": 37, "1.25 eV": 39, "1.5 eV": 32, "2 eV": 29, "3 eV": 19, "5 eV": 5.9}, "plasmonic_quality_−ε1/ε2_at_633_nm": 0.22, "colour_CIELAB": {"L*": 82, "a*": -1, "b*": 0, "C*": 1}, "sunlight_absorbed_by_an_opaque_piece_percent": 36, "daylight_through_a_10_nm_film_percent": 18, "width_of_hyperbolic_range_eV": 0.0, "absorption_of_a_small_sphere_in_water_um2_per_um3": {"400 to 700 nm": 11, "700 to 1350 nm": 4.8}, "mean_interband_ε2_from_800_to_2500_nm": 39}, "ground_state": {"method": "r²SCAN+rVV10", "program": "dft", "energy_above_hull_meV_per_atom": 118, "magnetic_order": "none"}, "notes_on_the_results": {"notes": ["The free electrons' plasma energy is 5.27 eV (5.9 at 4° from c, 5.3 nearly perpendicular to the bc plane and 4.5 along b). The plasmon is given for light polarised in the direction in which the crystal conducts best. That polarisation's ε₁ first rises through zero at 1.04 eV, but with an ε₂ of 50 that is too damped to count as a plasmon. The lowest zero that is sharp, or has little loss, is the plasmon at 17.04 eV.", "Up to 8 eV, the mean ε₂ of the transitions between bands has a local peak of 45 at 0.6 eV. For light polarised in the direction in which the crystal conducts best, the ε₂ of the transitions between bands is already over 1 at 0.3 eV, the lowest energy that is looked at, so no onset is given. A clear window, in which it stays under 1 just above the plasmon, is looked for only where the plasmon lies under 5 eV.", "At 633 nm, by axis, ε is −18 + 41i at 8° from c, −6.3 + 40i along b and 3.8 + 11i nearly perpendicular to the bc plane. Depending on the polarisation, the reflectance runs from 38 to 72%, a contrast of 34 points.", "The absorption of a small sphere of it in water has no strong, clear peak between 0.5 and 5 eV, but rises to 88 μm² per μm³ by 5 eV. The sphere's plasmon needs ε₁ near −3.5 and a small ε₂.", "From 1.80 eV to 2.98 eV, ε₁ is negative for one polarisation and positive for another, and that is the widest of several such stretches. But to count as hyperbolic it has to be larger in size than ε₂ in both, and no such range is 0.05 eV wide. Within that stretch it comes nearest at 2.20 eV, where ε is −20 + 25i at 8° from c and 7.9 + 13i nearly perpendicular to the bc plane."]}, "run_times": {"this_property": ["r²SCAN+rVV10 single point with independent-particle optics (4 atoms, 648 k-points, 30 empty bands): 43 min on 4 vCPUs (AMD EPYC)."]}}